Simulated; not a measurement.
{"material": "rock-salt MgO with 4 B for Mg and 2 Mg vacancies in 16 formula units, in the lowest arrangement found, stress-free", "wanted": "its permittivity, soft modes and gap, as a capacitor's dielectric", "series": ["rock-salt MgO with 4 M for Mg and 2 Mg vacancies in 16 formula units, in the lowest arrangement found, stress-free: M changes", "rock-salt MgO with n times 2 B for Mg and 1 Mg vacancy, in the lowest arrangement found, stress-free: the share changes"], "method": "Plane-wave PAW DFT in VASP 6.6.1 (a patched build, r10 and r13), at 0 K and without spin, in a neutral periodic cell, Mg₁₀B₄O₁₆. It has a cutoff of 600 eV, mostly the GW potentials, a correction for Pulay stress, and 16 k-points, moved a quarter of a step off Γ. The learned potential PET-MAD relaxed all 218 distinct arrangements of the added and missing atoms. It then searched for distortions from 222 shaken starts, and PBEsol relaxed its lowest 2 minima and went on from the lowest. The arrangements had two searches, of which the second and longer favoured symmetric ones, and replaced the first only if PBEsol put it 3 meV per formula unit lower. Each functional relaxed the atoms and the lattice itself, and went on downhill wherever a vibration at Γ was unstable, alone or with a strain, whose stiffness was taken from the learned potential. So only distortions with this cell's period were tried. PBEsol then relaxed the cell again from the lowest minimum of at least eight more searches, each four times as long as the first and from another seed. Its lowest may have another arrangement of the atoms, and the other functionals went on from that one. PBEsol had put 3 other forms of the rock-salt cell, with up to 4.7% less volume, within 21 meV per formula unit of its own, so r²SCAN+rVV10 and the LDA then relaxed them too. That gave no minimum of this phase over 0.5 meV per formula unit below the one that each functional already had, which may be such a form itself. Lower forms may remain. Force constants are by central differences: along all 87 directions in PBEsol, and along the soft and polar ones (10 in r²SCAN+rVV10 and 14 in the LDA) in the others, with PBEsol's between the rest. Optical permittivities and Born charges are by perturbation theory, which VASP doesn't have for meta-GGAs. So each permittivity that is labelled r²SCAN+rVV10 has that functional's structure and forces, but PBEsol's optical part and Born charges on that structure. For fields of 1 MV/cm, the atoms are relaxed at fixed strain under the field's forces on their zero-field Born charges, with the symmetry that the field leaves. Gaps are on a finer mesh through Γ. A hybrid's is for the r²SCAN+rVV10 structure, as PBEsol's gap there plus the hybrid's change from it on a coarse mesh. The dielectric-dependent hybrid is PBE0 with its share of exact exchange set to 1 over PBEsol's mean optical permittivity there.", "definitions": "Permittivities are relative and at fixed strain, for one domain with classical ions at 0 K, and have no part from moving walls, hopping defects or carriers. a, b and c are the conventional axes of the ideal rock-salt structure, as this cell deforms them. Where it shears them, values along a, b and c are along the three perpendicular directions that lie nearest to them. A mean is a third of the trace. A numerical range is for every force constant being 0.1 eV/Å² stiffer or softer, and a permittivity is given as over a value where a direction that carries a dipole is too flat to resolve. The permittivity between two fields is the change in electric displacement over the change in field, each applied to the relaxed cell. An axis's soft mode is the lowest transverse vibration that gives at least a tenth of the ions' permittivity along it, or else the one that gives most. Where several give about a tenth, a slight change in the forces can change which that is. A negative frequency is an imaginary one. A polar distortion is one that allows a polarisation which the ions on their ideal sites wouldn't, and may be only a dopant's off-centring. Shifts are from the nearest ideal sites, less the anions' mean shift. Their polarisation has no part from the electrons, and includes that of the atoms that move around a dopant or vacancy, which isn't ferroelectricity. Space groups hold within 0.012 Å, and coordinations are Hoppe's effective ones. A cell's framework is the bonds of the cations on Mg's sites, up to 1.3 times each one's mean length. The cell counts as its phase while it keeps most of the ideal framework's bonds, gains few others, and keeps roughly its shape, so it may be tilted, distorted, or rebuilt around a dopant.", "known_errors": ["Against measurements, where the first method is judged by marks that were set beforehand. In these checks alone, a cell with any polar distortion counts as having a 1/ε of 0, since none of the measured crystals is ferroelectric.", "1/ε of rock-salt oxides at room temperature, in r²SCAN+rVV10, PBEsol and the LDA: 4 values are off by a mean 20%, 32% and 29%, or with signs −18%, −32% and −27% (mark 20%). That passes.", "1/ε between undoped oxides or their axes, in r²SCAN+rVV10, PBEsol and the LDA: 20 changes are off by 23%, 24% and 26% of their mean size (mark 50%); the sign is right in 20, 20 and 20 of 20 (mark 80%). That passes. Scored again afterwards, with each polar cell's own permittivity: 20 changes are off by 24%, 26% and 26% of their mean size; the sign is right in 20, 19 and 20 of 20.", "1/ε with doping or alloying, in rutile, perovskites and MgO, where Al in rutile has only a sign, in r²SCAN+rVV10, PBEsol and the LDA: 7 changes are off by 132%, 122% and 136% of their mean size (mark 50%); the sign is right in 8, 5 and 7 of 10 (mark 80%). That misses. Scored again afterwards, with each polar cell's own permittivity: 7 changes are off by 62%, 72% and 63% of their mean size; the sign is right in 8, 6 and 7 of 10.", "The permittivity in a field has no check against measurements for such oxides.", "Undoped oxides' soft modes at room temperature, in r²SCAN+rVV10, PBEsol and the LDA: 11 values are off by a mean 17%, 27% and 15%, or with signs −14%, −27% and −9% (mark 15%). That misses.", "Undoped oxides' lattice constants at room temperature, in r²SCAN+rVV10, PBEsol and the LDA: 12 values are off by a mean 0.2%, 0.3% and 1.2%, or with signs −0.2%, −0.3% and −1.2% (mark 0.5%). That passes.", "Undoped oxides' optical permittivity, which for the first method is PBEsol's on its structure, in r²SCAN+rVV10, PBEsol and the LDA: 7 values are off by a mean 15%, 16% and 15%, or with signs 15%, 16% and 15% (mark 10%). That misses.", "Undoped oxides' gaps, mostly optical ones, in HSE06, the dielectric-dependent hybrid, r²SCAN+rVV10, PBEsol and the LDA: 18 values are off by a mean 8%, 6%, 29%, 42% and 40%, or with signs −2.6%, 3.0%, −29%, −42% and −40% (mark 10%); 11 changes are off by 38%, 20%, 38%, 48% and 43% of their mean size (mark 50%); the sign is right in 10, 11, 10, 9 and 10 of 11 (mark 80%). That passes.", "Measured films of about Mg₁₃Be₃O₁₆ have a permittivity of 18 (Lee and others), nearly twice MgO's, which this method misses: r²SCAN+rVV10 gives about 9.6, against MgO's 9.5.", "A finer k-mesh moved a soft mode's force constant by up to 0.1 eV/Å² in rutile, anatase and SrTiO₃, which is about 3% of a permittivity of 100, and 30% of one of 1,000. Equivalent axes can differ by as much. Four cases were repeated whole on finer meshes, which moved their gaps by under 1%.", "In the first 63 repeats in Quantum ESPRESSO, with other potentials, PBEsol's 1/ε differed by a median 3%. Soft crystals differed more: KTaO₃'s permittivity was about 330 here and 2,500 there, and BaO's 109 and 75.", "A doped cell is one arrangement, and not an average over them. So the arrangement, and the cell's shape, can decide the sign of a change, and of a trend with the share.", "The learned potential slightly favours polar forms. Of the first 135 cells that were searched again from another seed, two ended lower, by 1 and 4 meV per formula unit. "], "doubts": ["Some of these results are doubtful; see the notes after them."], "static_permittivity_along_a_b_c": {"r²SCAN+rVV10": [7.29, 7.29, 7.61], "PBEsol": [7.72, 7.72, 8.06], "LDA": [7.34, 7.34, 7.63]}, "mean_static_permittivity": {"r²SCAN+rVV10": 7.4, "PBEsol": 7.84, "LDA": 7.44}, "principal_static_permittivities": {"r²SCAN+rVV10": [7.02, 7.52, 7.65], "PBEsol": [7.47, 7.92, 8.11], "LDA": [7.06, 7.56, 7.68]}, "optical_permittivity_along_a_b_c": {"PBEsol on the r²SCAN+rVV10 structure": [2.83, 2.83, 2.86], "PBEsol": [2.84, 2.84, 2.87], "LDA": [2.82, 2.82, 2.85]}, "along c (the most polarisable axis in PBEsol)": {"static_permittivity's_numerical_range": {"r²SCAN+rVV10": [7.55, 7.67], "PBEsol": [7.99, 8.14], "LDA": [7.58, 7.69]}, "permittivity_between_fields_of_±1_MV_per_cm": {"r²SCAN+rVV10": 7.61, "PBEsol": 8.05, "LDA": 7.64}, "polarisation_gained_in_each_field_uC_per_cm2": {"r²SCAN+rVV10": [0.59, 0.59], "PBEsol": [0.62, 0.62], "LDA": [0.59, 0.59]}, "energy_stored_in_each_field_J_per_cm3": {"r²SCAN+rVV10": [0.29, 0.29], "PBEsol": [0.31, 0.31], "LDA": [0.29, 0.29]}}, "soft_mode_along_a_b_c_per_cm": {"r²SCAN+rVV10": [479, 479, 282], "PBEsol": [308, 308, 267], "LDA": [479, 479, 392]}, "its_share_of_the_ions'_permittivity": {"r²SCAN+rVV10": [0.09, 0.09, 0.12], "PBEsol": [0.11, 0.11, 0.11], "LDA": [0.11, 0.11, 0.18]}, "the_cell's_lowest_and_highest_optical_vibration_per_cm": {"PBEsol": [149, 1358]}, "gap_eV": {"r²SCAN+rVV10": 5.03, "PBEsol": 4.29, "LDA": 4.4, "HSE06": 6.23, "dielectric-dependent hybrid": 8.0}, "dielectric-dependent_hybrid's_share_of_exact_exchange": 0.352, "space_group": {"r²SCAN+rVV10": "Cm, with a polar distortion", "PBEsol": "Cm, with a polar distortion", "LDA": "Cm, with a polar distortion"}, "a_b_c_A": {"r²SCAN+rVV10": [4.189, 4.189, 4.274], "PBEsol": [4.214, 4.214, 4.302], "LDA": [4.164, 4.164, 4.251]}, "angles_deg": {"r²SCAN+rVV10": [89.5, 90.5, 90.1], "PBEsol": [89.5, 90.5, 90.1], "LDA": [89.5, 90.5, 90.1]}, "volume_per_formula_unit_A3": {"r²SCAN+rVV10": 18.75, "PBEsol": 19.1, "LDA": 18.43}, "mean_polar_shift_of_Mg_along_a_b_c_A": {"r²SCAN+rVV10": [-0.021, 0.021, -0.211], "PBEsol": [-0.022, 0.022, -0.217], "LDA": [-0.02, 0.02, -0.212]}, "polarisation_of_the_ions'_shifts_by_formal_charges_uC_per_cm2": {"r²SCAN+rVV10": 62.9, "PBEsol": 62.7, "LDA": 64.0}, "what_explains_them_in_r²SCAN+rVV10": {"by_element": {"Mg": {"mean_bond_A": 2.07, "shortest_bond_A": 1.888, "coordination": 5.4, "largest_shift_A": 1.65, "mean_PBEsol_born_charge_along_a_b_c_e": [1.97, 1.97, 2.0]}, "B": {"mean_bond_A": 1.376, "shortest_bond_A": 1.362, "coordination": 3.0, "largest_shift_A": 1.0, "mean_PBEsol_born_charge_along_a_b_c_e": [1.88, 1.88, 2.04]}, "O": {"largest_shift_A": 0.57, "mean_PBEsol_born_charge_along_a_b_c_e": [-1.7, -1.7, -1.76]}}, "framework's_bonds": {"ideal": 84, "lost": 15, "new": 1}, "valence_edge": {"over_the_mean_potential_at_the_oxygen_cores_eV": 121.87, "elements'_shares": {"O": 0.96}}, "conduction_edge": {"over_the_mean_potential_at_the_oxygen_cores_eV": 126.9, "elements'_shares": {"O": 0.55, "Mg": 0.26, "B": 0.18}}}, "changes": {"from": "rock-salt MgO, stress-free", "1000 over the mean static permittivity": {"r²SCAN+rVV10": 29.5, "PBEsol": 28.5, "LDA": 28.2, "methods_agree_on_the_sign": "yes"}, "the permittivity between fields of ±1 MV/cm along the most polarisable axis": {"r²SCAN+rVV10": -1.86, "PBEsol": -2.05, "LDA": -1.76, "methods_agree_on_the_sign": "yes"}, "the gap, in eV": {"r²SCAN+rVV10": -0.72, "PBEsol": -0.36, "LDA": -0.64, "HSE06": -0.43, "dielectric-dependent hybrid": -0.11, "methods_agree_on_the_sign": "yes"}}, "r²SCAN+rVV10_structure": {"cell_A": [[4.168, 4.203, 4.274], [4.203, 4.168, -4.274], [-4.175, 4.175, -4.24]], "fractional_positions": {"Mg": "0.2495 0.9941 0.7564; 0.0200 0.0027 0.0125; 0.3036 0.4380 0.0006; 0.9910 0.4874 0.4990; 0.2543 0.7506 0.4990; 0.4938 0.0073 0.5061; 0.7528 0.9889 0.2403; 0.7344 0.2479 0.5061; 0.7475 0.4922 0.7564; 0.7390 0.7217 0.0125", "B": "0.8928 0.2424 0.2497; 0.9791 0.7626 0.8591; 0.3809 0.3608 0.6232; 0.4993 0.8488 0.2497", "O": "0.0102 0.0385 0.4506; 0.9809 0.2458 0.7349; 0.9800 0.5627 0.9236; 0.5056 0.9194 0.0524; 0.3089 0.9244 0.2606; 0.5148 0.4326 0.5659; 0.9826 0.7591 0.2452; 0.2723 0.4694 0.7129; 0.3090 0.2269 0.5659; 0.5450 0.1966 0.2824; 0.7851 0.9565 0.7629; 0.4959 0.7608 0.7349; 0.1789 0.7617 0.9236; 0.8173 0.4328 0.2606; 0.8222 0.2361 0.0524; 0.7032 0.7314 0.4506"}}, "notes_on_the_results": {"doubts": ["The rock-salt cell is partly rebuilt, since its framework has 1 bond that the ideal phase lacks."]}, "run_times": ["a search with the learned potential PET-MAD (30 atoms): 373 s on 16 vCPUs (Intel Xeon).", "a search with the learned potential PET-MAD, 17 runs (30 atoms): 287 to 586 s each on 32 vCPUs (AMD EPYC, Intel Xeon).", "PBEsol relaxation in VASP, 18 runs (30 atoms): 58 to 564 s each on 32 vCPUs (AMD EPYC, Intel Xeon).", "PBEsol forces on displaced atoms in VASP, 12 runs (30 atoms): 365 to 700 s each on 32 vCPUs (AMD EPYC).", "r²SCAN+rVV10 relaxation in VASP, 5 runs (30 atoms): 310 to 652 s each on 32 vCPUs (AMD EPYC, Intel Xeon).", "PBEsol permittivity and Born charges by perturbation theory in VASP, 4 runs (30 atoms): 285 to 776 s each on 32 vCPUs (AMD EPYC).", "r²SCAN+rVV10 forces on displaced atoms in VASP, 11 runs (30 atoms): 290 to 551 s each on 32 vCPUs (AMD EPYC, Intel Xeon).", "LDA relaxation in VASP, 5 runs (30 atoms): 56 to 143 s each on 32 vCPUs (AMD EPYC, Intel Xeon).", "LDA forces on displaced atoms in VASP, 10 runs (30 atoms): 57 to 352 s each on 32 vCPUs (AMD EPYC, Intel Xeon).", "r²SCAN+rVV10 relaxation under constant forces in VASP, 4 runs (30 atoms): 359 to 471 s each on 32 vCPUs (AMD EPYC, Intel Xeon).", "PBEsol relaxation under constant forces in VASP, 4 runs (30 atoms): 74 to 89 s each on 32 vCPUs (AMD EPYC).", "LDA permittivity and Born charges by perturbation theory in VASP, 2 runs (30 atoms): 310 to 443 s each on 32 vCPUs (AMD EPYC, Intel Xeon).", "LDA relaxation under constant forces in VASP, 4 runs (30 atoms): 67 to 105 s each on 32 vCPUs (AMD EPYC, Intel Xeon).", "r²SCAN+rVV10 levels on a fine mesh in VASP (30 atoms): 145 s on 32 vCPUs (Intel Xeon).", "PBEsol levels on a fine mesh in VASP, 2 runs (30 atoms): 82 to 139 s each on 32 vCPUs (AMD EPYC, Intel Xeon).", "LDA levels on a fine mesh in VASP (30 atoms): 77 s on 32 vCPUs (Intel Xeon).", "HSE06 single point in VASP (30 atoms): 382 s on 32 vCPUs (Intel Xeon).", "dielectric-dependent hybrid single point in VASP (30 atoms): 409 s on 32 vCPUs (Intel Xeon)."]}